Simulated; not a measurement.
{"formula": "CsBiSnSe4", "space_group": "P2_1/m", "property": "orbital make-up of the electronic states", "method": {"name": "r²SCAN+rVV10, with Löwdin's projections of the states", "program": "our DFT code", "known_error": "In our tests on 61 crystals, our DFT code and VASP agreed within 0.05 eV on a centre and 1 point on a share nine times in ten, but another choice of orbitals often changes a share by 10 to 60% of itself, and typically moves a centre by 0.1 eV, or by 0.3 for an early metal's d and 0.7 for a metal's p."}, "notes": ["Our DFT code projects the states on free atoms' orbitals, made orthogonal by Löwdin's method, and our own script averages over energy, so counts and shares are approximate.", "A shell's centre is the mean energy of the middle 80% of its filled states, over all its element's atoms, and its marks are the means around their 10% and 90% points. Its count includes its share of the bonds, so a formally empty shell has one too.", "Energies are from the valence-band top, and states are counted down to −17 eV. A shell may have gaps between its marks, so its centre is a mean and needn't be a level. Weight in a distant band can pull a mark far out, and the centre too.", "The shares of the highest filled and the lowest empty state are means over any states that are degenerate with them. Those within 0.3 eV can differ, since a flatter band nearby can outweigh that state.", "The rest of the states lies in shells that aren't named, such as most elements' outer s, or in no orbital, as between the atoms. Most metals' empty p shells aren't projected on, so their neighbours' counts and shares take in part of that weight.", "The empty d shell of Cs isn't projected on, so the other atoms' shares take in part of that weight.", "These states are calculated without spin–orbit coupling, which would split Bi 6p, Cs 5p, Se 4p and Sn 5p.", "The remaining notes are on the crystal's structure and ground state.", "Without spin–orbit coupling, the gap in r²SCAN+rVV10 of a compound of Pb, Bi or Po can be far wider than the real one, as it is in PbTe and Bi₂Te₃.", "With spin–orbit coupling a gap in r²SCAN+rVV10 is usually too narrow, so it needn't be nearer the real one than the gap without."], "structure": {"cell": {"a": 6.946, "b": 7.288, "c": 9.842, "beta": 109.69}, "sites": [["Cs", "2e", 0.2523, 0.25, 0.446], ["Bi", "2e", 0.2832, 0.25, 0.9698], ["Sn", "2e", 0.7248, 0.25, 0.8309], ["Se", "2e", 0.9299, 0.25, 0.6682], ["Se", "2e", 0.9627, 0.25, 0.0872], ["Se", "4f", 0.4741, 0.5154, 0.7949]], "relaxed_in": "r²SCAN+rVV10", "starting_structure": "a calculated one from the Alexandria database"}, "values": {"filled_shells": {"Cs 5p": {"electrons_per_atom": 6.0, "centre_eV": -8.04, "lower_mark_eV": -8.1, "upper_mark_eV": -7.9}, "Bi 6s": {"electrons_per_atom": 2.0, "centre_eV": -10.09, "lower_mark_eV": -13.2, "upper_mark_eV": -4.2}, "Bi 6p": {"electrons_per_atom": 2.2, "centre_eV": null, "lower_mark_eV": null, "upper_mark_eV": -1.7}, "Sn 5s": {"electrons_per_atom": 1.2, "centre_eV": -7.91, "lower_mark_eV": -13.3, "upper_mark_eV": -6.1}, "Sn 5p": {"electrons_per_atom": 2.1, "centre_eV": null, "lower_mark_eV": null, "upper_mark_eV": -1.9}, "Se 4p": {"electrons_per_atom": 4.6, "centre_eV": -1.75, "lower_mark_eV": -4.4, "upper_mark_eV": -0.4}}, "shares_within_0.3_eV_of_the_valence_band_top_percent": {"Se 4p": 94, "Bi 6s": 3, "Bi 6p": 1, "the rest": 2}, "shares_within_0.3_eV_of_the_conduction_band_bottom_percent": {"Se 4p": 38, "Bi 6p": 31, "Sn 5s": 18, "Sn 5p": 4, "the rest": 10}, "shares_of_the_highest_filled_state_percent": {"Se 4p": 97, "Bi 6p": 2, "the rest": 1}, "shares_of_the_lowest_empty_state_percent": {"Se 4p": 37, "Bi 6p": 31, "Sn 5s": 17, "Sn 5p": 4, "the rest": 11}}, "ground_state": {"method": "r²SCAN+rVV10", "program": "our DFT code", "energy_above_hull_meV_per_atom": 36, "magnetic_order": "none"}, "notes_on_the_results": {"notes": ["Part of Bi 6p lies far down, among the s bands, which pull its lower mark down to −9.6 eV, and can pull its centre too, which comes out at −3.32 eV, so neither is given as a value.", "Part of Sn 5p lies far down, among the s bands, which pull its lower mark down to −12.4 eV, and can pull its centre too, which comes out at −5.16 eV, so neither is given as a value.", "The highest energy at which Cs 5p holds most of the states is −7.92 eV, and the next band begins 1.20 eV above that."]}, "run_times": {"this_property": ["Our DFT code, r²SCAN+rVV10 single point with density of states (14 atoms, 48 k-points, 432-point k-mesh for the density of states): 3.5 min on 16 vCPUs (Intel Xeon)."]}}